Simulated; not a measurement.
{"formula": "Pd3Sn2Se2", "space_group": "R-3m", "property": "Bader charges", "method": {"name": "r²SCAN, with Bader's analysis of the density", "program": "our DFT code", "known_error": "In our tests on over 100 crystals, our DFT code's and VASP's mean charges of an element differed by 0.01 e in the median, and by about 0.3 e at most, in perchlorates, where our DFT code's match a calculation with all the electrons."}, "notes": ["A Bader charge is not an oxidation state: in a salt it's usually smaller, and in an alloy it also counts how the atoms share the space.", "Our own script averages the atoms' charges, and gives any maximum of the density on a bond between two like atoms of a non-metal or metalloid to those atoms.", "Electrons between the atoms, as in an electride, count as an atom's unless the density has a maximum there.", "The values leave out spin–orbit coupling."], "values": {"mean_charges_e": {"Pd": -0.19, "Sn": 0.76, "Se": -0.48}, "mean_basin_volumes_Å3": {"Pd": 17.9, "Sn": 21.4, "Se": 23.1}}, "structure": {"cell": {"a": 5.907, "c": 14.176}, "sites": [["Pd", "9d", 0.5, 0, 0.5], ["Sn", "3a", 0, 0, 0], ["Sn", "3b", 0, 0, 0.5], ["Se", "6c", 0, 0, 0.2919]], "relaxed_in": "r²SCAN", "starting_structure": "a calculated one from the Alexandria database"}, "ground_state": {"method": "r²SCAN", "program": "our DFT code", "energy_above_hull_meV_per_atom": 112, "magnetic_order": "none"}, "run_times": {"this_property": ["Our DFT code, r²SCAN single point with Bader charges (7 atoms, 676 k-points): 14 s on 4 vCPUs (AMD EPYC)."]}}